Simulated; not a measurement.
{"formula": "BaMgZn2Al", "space_group": "I-4m2", "property": "Bader charges", "method": {"name": "r²SCAN, with Bader's analysis of the density", "program": "our DFT code", "known_error": "In our tests on over 100 crystals, our DFT code's and VASP's mean charges of an element differed by 0.01 e in the median, and by about 0.3 e at most, in perchlorates, where our DFT code's match a calculation with all the electrons."}, "notes": ["A Bader charge is not an oxidation state: in a salt it's usually smaller, and in an alloy it also counts how the atoms share the space.", "Our own script averages the atoms' charges, and gives any maximum of the density on a bond between two like atoms of a non-metal or metalloid to those atoms.", "Electrons between the atoms, as in an electride, count as an atom's unless the density has a maximum there."], "caution": "The crystal's structure or ground state is in some doubt; see the notes after the results.", "structure": {"cell": {"a": 4.574, "c": 11.401}, "sites": [["Ba", "2a", 0, 0, 0], ["Mg", "2c", 0, 0.5, 0.25], ["Zn", "4e", 0, 0, 0.3819], ["Al", "2d", 0, 0.5, 0.75]], "relaxed_in": "r²SCAN", "starting_structure": "a calculated one from the Alexandria database"}, "values": {"mean_charges_e": {"Ba": 1.17, "Mg": 1.34, "Zn": -1.21, "Al": -0.08}, "mean_basin_volumes_Å3": {"Ba": 27.9, "Mg": 9.0, "Zn": 29.3, "Al": 23.8}}, "ground_state": {"method": "r²SCAN", "program": "our DFT code", "energy_above_hull_meV_per_atom": 24, "magnetic_order": "ferromagnetic", "kind_of_order_is_decided_in_this_method": false}, "notes_on_the_results": {"notes": ["The remaining notes are on the crystal's structure and ground state.", "The magnetic order is undecided, since no order with opposed spins was tried. DFT often gives a metal weak moments that the real one lacks, so this one's may not be real."]}, "run_times": {"this_property": ["Our DFT code, r²SCAN single point with Bader charges (5 atoms, 864 k-points, spin-polarised): 78 s on 4 vCPUs (AMD EPYC)."]}}